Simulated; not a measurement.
{"material": "amorphous SiO₂/largely crystalline HfO₂ with an oxide layer of 75% Ca and 25% In", "family": "dipole layers between amorphous silica and largely crystalline hafnia", "design": {"dopant": "In", "codopant": "Ca", "share": 75}, "added_cations_1e14_per_cm2": {"Ca": 5.44, "In": 1.81}, "method": "Learned potentials made this structure. NEP89 quenched the two films, and PET-MAD relaxed them, and then, with every mass set to 25 u, melted the middle of the stack at 5000 K, held it at 3200 K for 4.5 ps, cooled it to 1400 K in 9 ps and then to 100 K, and relaxed it. r²SCAN at 500 eV (PAW, Γ point, dipole correction) then relaxed it for up to 12 steps, towards 0.12 eV/Å. Atoms tagged 0 stayed where the potentials put them, and those tagged 2 moved as one body. The undoped stacks' and crystalline oxides' values were calculated beforehand in the DFT code, with the same PAW files. A threshold shift is the vacuum step of a blank, which is the same stack with a layer of HfO₂, less this stack's.", "check_against_measurements": "This method missed its check: for six elements, differences between mean shifts were 0.32 V off, where 0.25 was allowed and predicting no change gives 0.44. That supports a large change's direction, and not its size. The other quantities are unchecked. No measured shift was compared for Ca. No measured shift was compared for In.", "limits": "There is no silicon channel, gate metal or fixed charge, and the layer was put at the interface by hand. The potentials have no explicit long-range electrostatics. PET-MAD's energies favour large dipoles more than r²SCAN's do, so it probably exaggerates differences between layers. The slab's free faces can set its gap. The melt's height is fixed by an assumed volume for each oxide, which the added thickness mostly repeats.", "note": "This is one small glass. Its step scatters from glass to glass by 0.6 to 1.2 V, depending on the layer, so only the mean of many is a prediction. A state's shares are as the DFT code divides it among the atoms, and another division would give other shares.", "zero_of_the_shifts": "The blank only adds HfO₂ to HfO₂, which should shift nothing, yet its vacuum step lies 0.26 ± 0.05 V from that of the stack with no layer, for an unknown cause. So the zero of these shifts is unsure by about that much, and those from the blank were mostly more negative than the measured ones.", "threshold_shift_of_all_cells_V": {"mean": -0.703, "standard_error": 0.071, "cells": 127, "mean_from_the_stack_with_no_layer": -0.442}, "r2SCAN": {"vacuum_step_hafnia_less_silica_eV": -0.914, "slab_gap_eV": 3.759, "highest_filled_state_shares": {"O": 0.94, "Si": 0.01, "Hf": 0.03, "Ca": 0.01, "In": 0.01}, "lowest_empty_state_shares": {"O": 0.55, "Si": 0.02, "Hf": 0.15, "Ca": 0.04, "In": 0.23}, "threshold_shift_V": 0.146, "largest_force_left_eV_per_angstrom": 0.068, "dopants": {"Ca": {"effective_coordination_number": 4.65, "oxygen_bond_angstrom": 2.367, "share_of_its_oxygens_on_Si": 0.26, "share_of_its_oxygens_on_Hf": 0.78}, "In": {"effective_coordination_number": 4.36, "oxygen_bond_angstrom": 2.109, "share_of_its_oxygens_on_Si": 0.38, "share_of_its_oxygens_on_Hf": 0.62}}, "Si_O_Si_bridges": 44, "oxygens_on_one_Si": 8, "O_O_bonds": 0}, "structure_from_the_learned_potentials": {"cell_angstrom": [10.5, 10.5, 29.0], "elements": "O Si Si O O Si Si O O Si O O O O O O Si Si O O O O O Si O O O O O Si O O Si Si Si O O O O O Si O Si O O Si O Si O O O O O O Si Si Si O Si O Si O O O O O Si Si Si O O O O O Hf O O O O O Hf O Hf O Hf O O O O Hf O O O O O Hf O Hf Hf O Hf O O Hf Hf O O O O Hf O O Hf O O Hf Hf O Hf Hf O Hf Hf O O O Hf O O O O Hf O Hf O O Hf Hf O O O O O O Ca Ca O O O O In O Ca Ca In O Ca Ca O O O", "tags": "10001001011011011111001100001111101001110010110010011001110010110010011122221221212122121122222112222121121211221221121211111121211221122211111111111111111111111", "positions_angstrom": [[1.645, 2.739, 11.005], [0.858, 0.258, 6.786], [0.683, 7.931, 6.438], [0.767, 7.976, 8.069], [6.536, 1.772, 13.271], [5.648, 7.048, 6.693], [1.409, 3.101, 6.851], [4.69, 5.815, 13.516], [6.904, 7.275, 5.641], [3.694, 0.348, 11.018], [0.51, 8.815, 12.466], [8.52, 2.298, 8.314], [4.525, 1.426, 11.879], [6.208, 9.442, 12.53], [2.857, 6.079, 8.158], [4.43, 9.445, 10.701], [4.304, 5.311, 15.114], [5.918, 2.273, 11.859], [6.34, 7.305, 11.031], [1.942, 8.573, 10.277], [10.346, 3.455, 6.593], [1.143, 9.414, 5.904], [2.409, 10.48, 11.955], [9.676, 9.236, 11.617], [4.306, 6.373, 6.037], [8.108, 4.556, 7.092], [7.948, 8.412, 7.725], [8.141, 2.042, 5.841], [8.968, 10.321, 12.604], [7.873, 2.776, 9.746], [7.418, 8.535, 14.875], [1.649, 5.312, 10.322], [4.328, 5.028, 12.143], [8.178, 8.204, 6.105], [5.937, 8.896, 11.044], [1.36, 10.481, 8.309], [1.685, 6.778, 5.91], [3.3, 1.158, 9.672], [6.707, 9.5, 9.746], [3.018, 8.046, 12.88], [8.206, 0.493, 6.394], [6.148, 6.028, 7.841], [9.063, 4.165, 12.164], [6.993, 0.261, 7.489], [2.861, 4.383, 12.482], [2.053, 8.817, 11.917], [1.627, 2.932, 8.438], [8.802, 3.104, 6.917], [10.141, 9.687, 10.101], [5.395, 8.51, 7.422], [6.852, 3.969, 9.343], [9.027, 3.292, 10.754], [4.138, 5.922, 10.77], [9.749, 0.4, 6.908], [2.838, 5.842, 6.564], [2.58, 2.597, 9.658], [7.87, 6.705, 10.908], [5.439, 3.827, 11.961], [6.639, 9.308, 8.158], [1.596, 1.596, 6.218], [1.519, 4.285, 11.576], [2.412, 4.269, 6.278], [8.152, 5.501, 11.929], [6.867, 1.829, 10.622], [9.667, 7.594, 5.915], [8.064, 9.692, 5.4], [3.118, 5.373, 9.605], [0.899, 9.18, 9.16], [7.376, 5.182, 8.41], [8.216, 6.165, 9.404], [0.162, 4.548, 12.356], [3.659, 3.812, 9.526], [4.62, 6.465, 21.789], [4.29, 8.214, 23.6], [3.141, 9.965, 23.174], [7.099, 4.715, 23.554], [0.885, 4.862, 19.925], [9.543, 8.218, 23.597], [7.142, 9.968, 21.594], [6.003, 7.889, 19.847], [0.478, 1.215, 22.068], [1.392, 10.033, 15.192], [5.734, 4.714, 22.076], [8.029, 0.956, 15.638], [3.144, 2.964, 23.172], [1.847, 4.72, 23.55], [5.909, 1.452, 19.971], [7.147, 6.459, 21.592], [3.838, 6.222, 18.658], [6.613, 0.638, 17.077], [4.618, 2.965, 21.781], [4.616, 9.968, 21.79], [9.869, 6.468, 21.784], [1.845, 1.215, 23.54], [9.542, 4.72, 23.6], [2.08, 10.182, 19.55], [0.848, 8.423, 19.967], [8.398, 6.465, 23.177], [5.732, 1.217, 22.079], [9.54, 1.211, 23.596], [8.396, 2.966, 23.182], [9.661, 8.763, 16.736], [1.892, 2.969, 21.588], [1.456, 2.925, 19.37], [4.597, 2.557, 18.807], [7.148, 2.965, 21.596], [4.571, 1.091, 17.398], [9.868, 2.969, 21.792], [0.514, 1.219, 19.956], [8.068, 7.663, 16.599], [9.862, 9.965, 21.779], [7.101, 8.215, 23.546], [7.556, 2.637, 19.468], [1.892, 9.962, 21.587], [1.896, 6.464, 21.588], [2.997, 0.127, 16.226], [9.948, 5.46, 18.223], [4.287, 1.219, 23.6], [6.97, 6.101, 19.439], [3.144, 6.464, 23.175], [2.96, 1.811, 14.961], [4.794, 7.7, 17.797], [2.152, 6.847, 19.461], [6.499, 2.705, 17.76], [5.835, 4.373, 19.86], [0.208, 3.526, 17.779], [0.483, 4.719, 22.073], [4.732, 6.649, 15.884], [1.849, 8.217, 23.544], [6.517, 6.546, 17.578], [1.088, 6.584, 17.816], [8.396, 9.964, 23.176], [7.098, 1.219, 23.555], [7.399, 10.334, 13.966], [8.714, 7.074, 18.864], [4.289, 4.711, 23.595], [0.482, 8.218, 22.069], [5.73, 8.216, 22.076], [0.22, 2.353, 15.315], [1.7, 0.374, 17.7], [8.443, 4.458, 19.26], [8.796, 7.926, 11.368], [5.217, 3.992, 15.375], [6.716, 9.192, 17.55], [0.99, 1.058, 13.629], [8.047, 9.306, 19.555], [2.71, 5.053, 15.321], [9.097, 5.811, 16.418], [3.282, 8.66, 19.065], [2.898, 3.38, 17.996], [1.782, 3.419, 16.106], [5.562, 0.189, 15.182], [8.728, 3.458, 15.543], [1.126, 7.878, 15.89], [4.955, 2.145, 14.629], [8.594, 3.417, 13.446], [4.839, 8.191, 14.21], [10.105, 0.5, 16.753], [3.122, 1.497, 19.748], [3.666, 8.795, 16.381], [8.255, 0.944, 18.536]]}, "structure_after_r2SCAN": {"cell_angstrom": [10.5, 10.5, 29.0], "elements": "O Si Si O O Si Si O O Si O O O O O O Si Si O O O O O Si O O O O O Si O O Si Si Si O O O O O Si O Si O O Si O Si O O O O O O Si Si Si O Si O Si O O O O O Si Si Si O O O O O Hf O O O O O Hf O Hf O Hf O O O O Hf O O O O O Hf O Hf Hf O Hf O O Hf Hf O O O O Hf O O Hf O O Hf Hf O Hf Hf O Hf Hf O O O Hf O O O O Hf O Hf O O Hf Hf O O O O O O Ca Ca O O O O In O Ca Ca In O Ca Ca O O O", "tags": "10001001011011011111001100001111101001110010110010011001110010110010011122221221212122121122222112222121121211221221121211111121211221122211111111111111111111111", "positions_angstrom": [[1.674, 2.7, 11.0], [0.858, 0.258, 6.786], [0.683, 7.931, 6.438], [0.767, 7.976, 8.069], [6.616, 1.748, 13.18], [5.648, 7.048, 6.693], [1.409, 3.101, 6.851], [4.786, 5.774, 13.424], [6.904, 7.275, 5.641], [3.719, 0.28, 10.942], [0.534, 8.698, 12.417], [8.52, 2.298, 8.314], [4.554, 1.32, 11.822], [6.251, 9.428, 12.447], [2.857, 6.079, 8.158], [4.439, 9.367, 10.623], [4.393, 5.339, 15.028], [5.913, 2.204, 11.805], [6.349, 7.271, 10.961], [1.948, 8.517, 10.24], [10.346, 3.455, 6.593], [1.143, 9.414, 5.904], [2.429, 10.401, 11.863], [9.719, 9.201, 11.59], [4.306, 6.373, 6.037], [8.108, 4.556, 7.092], [7.948, 8.412, 7.725], [8.141, 2.042, 5.841], [9.086, 10.349, 12.533], [7.859, 2.762, 9.742], [7.557, 8.457, 14.679], [1.643, 5.268, 10.292], [4.344, 4.98, 12.088], [8.178, 8.204, 6.105], [5.953, 8.859, 10.988], [1.36, 10.481, 8.309], [1.685, 6.778, 5.91], [3.318, 1.126, 9.617], [6.737, 9.507, 9.732], [3.032, 7.989, 12.875], [8.206, 0.493, 6.394], [6.148, 6.028, 7.841], [9.047, 4.155, 12.181], [6.993, 0.261, 7.489], [2.86, 4.389, 12.455], [2.077, 8.743, 11.881], [1.627, 2.932, 8.438], [8.802, 3.104, 6.917], [10.157, 9.686, 10.088], [5.395, 8.51, 7.422], [6.852, 3.969, 9.343], [8.988, 3.252, 10.79], [4.143, 5.896, 10.733], [9.749, 0.4, 6.908], [2.838, 5.842, 6.564], [2.598, 2.566, 9.638], [7.888, 6.695, 10.879], [5.411, 3.751, 11.893], [6.639, 9.308, 8.158], [1.596, 1.596, 6.218], [1.519, 4.256, 11.556], [2.412, 4.269, 6.278], [8.167, 5.5, 11.904], [6.835, 1.782, 10.537], [9.667, 7.594, 5.915], [8.064, 9.692, 5.4], [3.116, 5.348, 9.587], [0.899, 9.18, 9.16], [7.376, 5.182, 8.41], [8.246, 6.155, 9.38], [0.16, 4.505, 12.334], [3.665, 3.788, 9.498], [4.897, 6.422, 21.524], [4.567, 8.172, 23.335], [3.418, 9.922, 22.909], [7.376, 4.672, 23.289], [1.149, 4.836, 19.668], [9.82, 8.175, 23.332], [7.418, 9.926, 21.33], [6.277, 7.851, 19.605], [0.754, 1.172, 21.803], [1.623, 10.039, 14.942], [6.011, 4.672, 21.811], [8.229, 0.874, 15.486], [3.421, 2.922, 22.907], [2.123, 4.678, 23.285], [6.175, 1.422, 19.666], [7.424, 6.416, 21.328], [4.115, 6.203, 18.463], [6.857, 0.592, 16.944], [4.894, 2.922, 21.516], [4.893, 9.925, 21.525], [10.146, 6.426, 21.519], [2.122, 1.172, 23.275], [9.819, 4.678, 23.336], [2.351, 10.158, 19.299], [1.108, 8.406, 19.698], [8.674, 6.423, 22.912], [6.009, 1.174, 21.814], [9.817, 1.168, 23.331], [8.673, 2.923, 22.917], [9.939, 8.665, 16.404], [2.169, 2.926, 21.323], [1.712, 2.88, 19.12], [4.868, 2.615, 18.567], [7.424, 2.923, 21.331], [4.831, 1.208, 17.09], [10.145, 2.926, 21.527], [0.787, 1.171, 19.708], [8.331, 7.588, 16.359], [10.139, 9.922, 21.514], [7.378, 8.172, 23.281], [7.847, 2.61, 19.229], [2.169, 9.92, 21.322], [2.173, 6.422, 21.323], [3.202, 0.133, 15.973], [10.227, 5.449, 18.002], [4.563, 1.177, 23.335], [7.243, 6.058, 19.181], [3.421, 6.421, 22.91], [3.164, 1.864, 14.775], [5.058, 7.706, 17.612], [2.413, 6.819, 19.206], [6.84, 2.703, 17.501], [6.099, 4.314, 19.592], [0.423, 3.49, 17.553], [0.76, 4.676, 21.808], [4.892, 6.666, 15.751], [2.126, 8.174, 23.279], [6.765, 6.491, 17.336], [1.353, 6.564, 17.562], [8.672, 9.922, 22.911], [7.375, 1.177, 23.29], [7.509, 10.288, 13.863], [8.973, 7.051, 18.597], [4.566, 4.668, 23.33], [0.758, 8.176, 21.804], [6.007, 8.174, 21.811], [0.409, 2.32, 15.117], [1.943, 0.385, 17.464], [8.713, 4.443, 19.047], [8.777, 7.937, 11.347], [5.242, 4.021, 15.403], [6.989, 9.14, 17.357], [1.136, 1.119, 13.419], [8.375, 9.254, 19.329], [2.78, 5.172, 15.201], [9.34, 5.734, 16.213], [3.565, 8.646, 18.852], [3.136, 3.393, 17.77], [1.973, 3.415, 15.892], [5.742, 0.116, 15.046], [8.946, 3.395, 15.568], [1.48, 7.778, 15.539], [5.203, 2.157, 14.696], [8.574, 3.479, 13.498], [4.99, 8.171, 14.091], [10.359, 0.386, 16.479], [3.404, 1.49, 19.473], [3.873, 8.813, 16.196], [8.535, 0.891, 18.327]]}, "run_times": ["melt and quench of 2 cells with the learned potential PET-MAD, 64 runs (161 atoms): 2,178 to 7,550 s each on 4 vCPUs (AMD EPYC, Intel Xeon).", "r²SCAN relaxation, 127 runs (161 atoms): 115 to 838 s each on 16 vCPUs (AMD EPYC, Intel Xeon).", "HSE06 single point, 4 runs (161 atoms): 594 to 730 s each on 16 vCPUs (AMD EPYC)."]}